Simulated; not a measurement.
{"formula": "Pt6AgSn", "space_group": "P4/mmm", "property": "Mössbauer parameters", "of": {"nucleus": "119Sn"}, "method": {"name": "r²SCAN", "program": "dft", "known_error": "In our tests its isomer shifts missed 27 measured ones by 0.12 mm/s on average, and its splittings were typically a quarter off, and too large for tin(II)."}, "notes": ["The parameters are for atoms at rest. Velocities are for the γ ray of 23.87 keV. The splitting has the sign of eQVzz, for the excited level's tabulated quadrupole moment Q of −132 mb (Stone, IAEA, INDC(NDS)-0833, 2021).", "The isomer shift is against CaSnO₃ or SnO₂, from the density at the nucleus by a straight line that is fitted to the measured shifts of 27 sites. How well it ranks similar crystals hasn't been tested.", "Spin–orbit coupling is left out, which can move the gradients at and beside Pt and Sn. In our tests it moved some heavy elements' by next to nothing, and Bi's in Bi₂Se₃ by over half."], "values": {"sites": {"Sn": {"isomer_shift_mm_per_s": 1.24, "quadrupole_splitting_mm_per_s": 0.17, "Vzz_1e21_V_per_m2": -2.02, "asymmetry": 0, "Vzz_axis": "along c"}}}, "structure": {"cell": {"a": 4.017, "c": 7.913}, "sites": [["Pt", "1a", 0, 0, 0], ["Pt", "1b", 0, 0, 0.5], ["Pt", "4i", 0, 0.5, 0.2504], ["Ag", "1c", 0.5, 0.5, 0], ["Sn", "1d", 0.5, 0.5, 0.5]], "relaxed_in": "r²SCAN", "starting_structure": "a calculated one from the Alexandria database"}, "ground_state": {"method": "r²SCAN", "program": "dft", "energy_above_hull_meV_per_atom": 48, "magnetic_order": "none"}, "notes_on_the_results": {"notes": ["By Löwdin's projections, Sn's valence shell holds 1.39 s and 2.62 p electrons, of which the p orbital along the axis of Vzz holds 0.89 electrons, and the two across it 0.87 each on average. These counts move charge from anions to cations, so they compare only between sites with like neighbours, and to about 0.03 electron. In our tests an imbalance of under 0.2 electron followed the gradient poorly. In a few test crystals an s electron was worth about +3.6 mm/s of shift, and a p electron −0.4."]}, "run_times": {"this_property": ["r²SCAN single point with electric field gradients (8 atoms, 3,150 k-points): 16 s on 16 vCPUs (AMD EPYC).", "r²SCAN single point with electric field gradients (8 atoms, 1,440 k-points): 26 s on 4 vCPUs (AMD EPYC).", "r²SCAN single point (8 atoms, 648 k-points): 22 s on 4 vCPUs (AMD EPYC).", "Together these used 7.5 vCPU-minutes."]}}